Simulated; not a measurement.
{"defect": "a regular Hf atom, as a place where a carrier may trap itself", "place": "0.5 Å into the amorphous SiO₂ from interface 2, the first interface of SiO₂ with HfO₂", "stack": "HfO₂/SiO₂ on Si(001) (model 2)", "series": ["regular sites of one stack as traps, in a stack of HfO₂/SiO₂ on Si(001) (model 2)"], "model": "The clean cell has 289 atoms and is 10.9 × 10.9 Å in the plane. It repeats 16 Å of Si, 6 Å of amorphous SiO₂, 11 Å of amorphous HfO₂ and 6 Å of amorphous SiO₂, with no vacuum. The cell is a periodic stack of 16 Å of Si(001), at its own r²SCAN lattice in the plane, and 11 Å of amorphous HfO₂, of about 9.3 g/cm³, with 6 Å of amorphous SiO₂ between them on each side. The channel's two faces have 24 Si–O and 4 Si–H bonds, and 2 Si–Si between their own atoms. The film has just enough oxygen to close every shell. The learned potentials NEP89 and PET-MAD melted the film and cooled it over about 160 ps, with restraints that kept the faces' chosen bonds, the layers and a small dipole, and kept it from crystallising. It was chosen from several such quenches for a clean gap and a weak field in the channel, in r²SCAN. r²SCAN made and undid 48 defects in it, to let it settle, and relaxed its atoms and its period. A real interface has many local structures, and this is only one model. The disorder of so small a cell leaves a built-in field of about 0.6 V/nm in the film, in HSE06, which shifts its levels with depth.", "method": "Plane-wave PAW DFT in our DFT code, with waves that fade out about a cutoff of 510 eV and end at 561, the one k-point (¼, ¼, ¼) and 0.01 eV of Gaussian smearing. The meta-GGA r²SCAN and the screened hybrid HSE06 each relaxed all the atoms, at a fixed lattice. The learned potential PET-MAD, which knows no charge, relaxed 32 starts near this site and proposed 2 forms. Rough neutral single points, and then the relaxed states' orbitals, suggested which charges could be stable with the Fermi level between about -1.6 and 2.7 eV on HSE06's scale below. No charge past ±4 was tried, nor past ±2 in a cell that differs from the clean one only by an O atom or an added H. r²SCAN relaxed the likeliest forms, and some that were built by rule, with the charge 0 or −1. In each charge that it held, it also relaxed any new form among the lowest two that another learned potential found from those forms and 32 or more distortions. That search had two rounds, whose starts and forms are counted together, repeats included. The second had more and other distortions, and handed up to twice as many forms to r²SCAN. HSE06 relaxed the lowest of them and further starts, with the charge 0 or −1. Each charge's lowest state was then solved again, in every functional, with a free spin and a search for lower electronic states. A charge counts only if it stays at the defect. Its periodic images are removed by this study's own solution of Komsa and Pasquarello's model, with a Gaussian charge and a fitted dipole between layers of calculated permittivity, lined up at the far atoms. As a check, HSE06 relaxed each state again in a cell of twice the area, without that search. A layer's band edges are calculated apart, in the same functional on a k-mesh, and lined up by the potential at its inner atoms. They are the bulk material's, and lack a thin layer's confinement, though a monolayer's are those of the lone sheet. A crystal's have r²SCAN's shift from spin–orbit coupling, which nothing else has, and a glass's lie in the tails of its bands. No energy has vibrations or temperature.", "known_errors": "Against 10 measured levels of dangling bonds at Si and SiC under SiO₂, HSE06 was 0.58 eV off on average (28% of the gap). That failed our check, as it did no better between like cases than predicting no change. On Si its +1/0 levels were on average 0.31 eV too low (28%), and its 0/−1 levels 0.13 eV too high (12%). On SiC those of a C adatom over a second-layer C, which may not be the measured centre, were 2.01 eV too high (62%). Against 46 measured levels of main-group defects in bulk crystals, placed in the middle of such stacks' channels, HSE06 gave a value for 43, and was 0.13 eV off on average (7% of the gap). That missed our marks, but beat predicting no change between like cases. Against 24 measured levels of transition metals placed likewise, HSE06 was 0.18 eV off on average (13% of the gap). That passed our check. Against 9 measured levels in insulators, which are less surely assigned, HSE06 gave a value for 7, and was 0.54 eV off on average (8% of the insulator's calculated gap), mostly too low. That missed our marks, but beat predicting no change between like cases. Against 36 measured valence offsets at insulators, HSE06 was 0.73 eV off on average (36% of their size), mostly too low. That missed our marks, but beat predicting no change between like cases. HSE06's isotropic hyperfine couplings were a median of 22% from 9 measured ones. That missed our marks, but beat predicting no change between like cases. This stack's HSE06 barrier for holes from Si into amorphous SiO₂, as a mean over its interfaces, is 0.63 eV (14%) under the median of 4 laboratories' measurements. This stack's HSE06 barrier for holes from amorphous HfO₂ into amorphous SiO₂, as a mean over its interfaces, is 0.32 eV (32%) under the median of 2 laboratories' measurements. This stack's HSE06 barrier for electrons from the valence edge of Si into amorphous SiO₂, as a mean over its interfaces, is 0.60 eV (14%) under the median of 2 laboratories' measurements. A 4×4 k-mesh moved r²SCAN's formation energies of seven defects by up to 0.03 eV (about 1%) in a stack on Si that is 12 Å wide, and a Si vacancy's by 0.18 eV (about 5%) in one of 11 Å. The search for forms had one round unless the method says two, and it can miss a lower one, above all in a glass. After one round, a harder search put some charge over 0.1 eV lower in r²SCAN in 18 of 70 random defects, by 0.55 eV on average (19% of those formation energies) and up to 1.3. After two, a third round did so in 8 of 50 others, by 0.47 eV on average (23% of those formation energies) and up to 1.0. A state with fewer than two unpaired electrons had our DFT code's light search for lower electronic states, and its standard one lowered none of 180 such states. In 139 defects, VASP's r²SCAN levels on the same structures differed by 0.02 eV on average (0.8% of the first layer's HSE06 gap).", "notes": ["The clean stack has this site as it stands, so the formation energies are only those of charging or reshaping it.", "None of the other charges that were tried gave HSE06 a deep level in that range. This cell can't show a shallow level.", "The defect may have further levels in its own layer's wider gap, since a charge whose orbital lies in the bands of Si can't be kept on it here."], "conventions": "Edges, levels and orbitals count from each functional's own valence edge of Si, where that layer comes nearest to the defect. A formation energy has the Fermi level there. Atoms keep their numbers in the clean stack. The near atoms' places count from the defect's centre, with z across the layers. Each is at its periodic image nearest that, so a bond may cross the cell's edge. An IAO charge is an atom's charge in our DFT code's intrinsic atomic orbitals.", "the_site_in_the_clean_stack_in_HSE06": {"atoms": [{"atom": "Hf231", "bonds_angstrom": ["O 1.922", "O 1.967", "O 2.047", "O 2.124", "O 2.192"], "iao_charge": 1.65}]}, "band_edges_eV": {"HSE06": {"Si": {"valence": 0.0, "conduction": 1.13}, "amorphous SiO₂": {"valence": -3.87, "conduction": 3.6}, "amorphous HfO₂": {"valence": -3.32, "conduction": 2.24}}, "HISS": {"Si": {"valence": 0.0, "conduction": 1.41}, "amorphous SiO₂": {"valence": -4.4, "conduction": 4.15}, "amorphous HfO₂": {"valence": -3.77, "conduction": 2.59}}, "TASK": {"Si": {"valence": 0.0, "conduction": 1.0}, "amorphous SiO₂": {"valence": -3.63, "conduction": 4.87}, "amorphous HfO₂": {"valence": -3.05, "conduction": 2.27}}, "r²SCAN": {"Si": {"valence": 0.0, "conduction": 0.76}, "amorphous SiO₂": {"valence": -3.26, "conduction": 3.1}, "amorphous HfO₂": {"valence": -2.78, "conduction": 1.67}}, "G₀W₀ from HSE06, in the bulk crystal, on HSE06's scale, with no like correction to the defect's levels": {"known_error": "G₀W₀'s edges aren't shown to be better than the hybrids'. It has no vertex terms or vibrations, its gap of Si is 1.41 eV, or 26% over the 1.12 measured at room temperature, and a start from r²SCAN made seven crystals' gaps 6 to 15% narrower.", "Si": {"valence": -0.55, "conduction": 0.86}}}, "lowest held charges as the Fermi level rises through the gap of Si": {"HSE06": ["0"], "HISS": ["0"], "TASK": ["0"], "r²SCAN": ["0"]}, "charge_states": [{"charge": "0", "formation_energy_eV": {"HSE06": 0.0, "HISS": 0.0, "r²SCAN": 0.0}, "in_HSE06": {"net_spin_moment_mu_B": 0, "atoms": [{"atom": "Hf231", "bonds_angstrom": {"O278": 1.922, "O220": 1.967, "O152": 2.048, "O238": 2.125, "O160": 2.192}, "iao_charge": 1.65, "iao_charge_in_the_clean_stack": 1.65}], "largest_move_of_a_host_atom_angstrom": {"within 5 Å": 0.0, "beyond": 0.0}, "included_correction_for_periodic_images_eV": 0.0, "near_atoms_angstrom": {"Hf231": [0.0, 0.0, 0.0], "O278": [0.94, -1.26, 1.1], "O220": [-1.48, -0.91, -0.91], "O152": [1.7, -0.12, -1.13], "O238": [-1.44, 1.24, 0.95], "O160": [0.84, 1.94, 0.57], "Si170": [-0.57, 2.64, 1.01], "O173": [0.63, 1.88, -2.26], "Si201": [2.09, 1.19, -2.08], "Hf190": [2.87, -1.47, 0.14], "Si218": [-2.84, -1.6, -0.39], "O165": [-1.94, 1.83, -2.2], "O179": [-3.18, -0.96, 1.12], "O164": [0.7, 1.01, 3.29], "O210": [3.21, 0.65, 1.29], "O245": [2.21, -2.92, -1.11], "Hf237": [2.13, 2.15, 2.35]}}, "change of HSE06's formation energy in a cell of twice the area, eV": 0.0}], "charges_tried_and_not_held": {"HSE06": {"−1": "an electron lay in the stack's own empty states, wholly or in part"}, "r²SCAN": {"−1": "an electron lay in the stack's own empty states, wholly or in part"}}, "run_times": ["r²SCAN relaxation in our DFT code (289 atoms): 183 s on 16 vCPUs (AMD EPYC).", "search of the defect's forms with the learned potential PET-MAD, 2 runs (289 atoms): 176 to 235 s each on 16 vCPUs (AMD EPYC).", "r²SCAN single point with a search for lower states in our DFT code (289 atoms): 187 s on 32 vCPUs (AMD EPYC).", "r²SCAN rough single points on the proposed forms in our DFT code (289 atoms): 69 s on 16 vCPUs (AMD EPYC 9755).", "r²SCAN relaxation in our DFT code, 3 runs (289 atoms): 13 to 41 s each on one H100.", "relaxations with a learned potential, and not DFT, 2 runs (289 atoms): 7 to 13 s each on one shared H100.", "r²SCAN single point with a search for lower states in our DFT code (289 atoms): 20 s on one H100.", "HSE06 relaxation in our DFT code (289 atoms): 627 s on 32 vCPUs (AMD EPYC).", "HSE06 single point with a search for lower states in our DFT code (289 atoms): 73 s on one H200.", "HSE06 relaxation in our DFT code, 3 runs (289 to 578 atoms): 29 to 143 s each on one H100.", "HSE06 single point with a search for lower states in our DFT code (289 atoms): 76 s on one H100.", "HISS single point with a search for lower states in our DFT code (289 atoms): 95 s on one H100.", "HISS single point with a search for lower states in our DFT code (289 atoms): 122 s on one H200.", "TASK single point with a search for lower states in our DFT code (289 atoms): 20 s on one H100.", "TASK single point with a search for lower states in our DFT code (289 atoms): 224 s on 32 vCPUs (AMD EPYC).", "HSE06 relaxation in our DFT code (578 atoms): 91 s on one H200."]}